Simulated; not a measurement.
{"material": "ZrCu2Zn", "space_group": "Fm-3m (225)", "method": "Plane-wave PAW DFT in our DFT code, on a perfect, fully ordered crystal, which may really be disordered, or stable only at another pressure or temperature. The main method, r²SCAN, relaxed it at 0 K within its space group, and searched its primitive cell for a lower electronic or magnetic state. Its Fermi surface is in r²SCAN, PBEsol, LAK (the meta-GGA of Lebeda, Aschebrock and Kümmel), HSE06 and r²SCAN with spin–orbit coupling, all from that structure and any moments, with no further search. Spin–orbit coupling is left out unless it's named. The interpolated bands were cut into sheets at a row of energies, for a thermal mean at 295 K, and Chambers's formula was summed over the electrons' semiclassical orbits on them, without magnetic breakdown. Except in any section on phonons, the scattering isn't calculated. Every state is assumed to have either the same mean free path λ or the same relaxation time, whose size then cancels from the weak-field Hall coefficient.", "definitions": "The Hall tensor R is that of E = (R B) × J, and is negative for electrons. Its mean is a third of its trace. The Hall density is 1/|eR|, from that mean, and counts the carriers only for a single round pocket. ρλ is the resistivity times an equal path, and its mean is that of the mean conductivity. The Hall mobility is the size of the mean R over the mean resistivity, so in an anisotropic metal it mixes directions. It's left out where the anisotropy is extreme, or puts it above the mobility for every choice of axes. The ballistic conductance is per area of the named plane. x lies along a, y in the plane of a and b, and z at right angles to both.", "tests": "Our tests, as shares of a Hall tensor's largest component (or of 0.5e-10 m³/C, if that is more), for assumed scattering: in the main method, finer meshes and sheets moved about 4,000 metals' tensors at 0 K by a median 0.3%, about one in 100 by over 10%, and the worst by 56%. Our own sum over the triangles stands in for the orbits where the usual sheets failed, where ρλ differs over tenfold between directions, or where the tensors at 0 and 295 K lie very far apart. In PBEsol, VASP with BoltzTraP2 repeated 131 cells of up to 8 atoms within a median 2.5% for equal paths and 5% for equal times, though a tenth were over about 20% off, and the worst 73%. The finer settings moved the mean transverse magnetoresistance at 100 T nm by a median 0.3% of itself and up to 20%, where it's over 0.001%. HSE06's k-mesh is twice as coarse as the others', and neither it nor the phonons' meshes were tested.", "lab_check": "Our Hall coefficients missed their lab check, which was fixed beforehand for equal paths. In 15 nonmagnetic compounds at room temperature, two of them silicides and none an aluminide, the main method's differed from the measured ones by a median 59%, with one sign wrong, and 5 of 14 elements' signs were wrong too. For equal times the compounds' differed by 57%, with no sign wrong. With the phonons' own scattering they differed by 39%, with no sign wrong, in the 14 that gave a value. Most of the measurements are of films or were read off figures, and three doubtful ones were left out. Other studies of three of our worst misses, which we looked for only afterwards, differ from those used by up to tenfold and lie nearer to ours, so these figures may overstate our errors up to twofold.", "series": ["Crystals in Fm-3m with 2 Cu, 1 Zr and 1 X in the primitive cell: Hall coefficients"], "with_the_phonons'_scattering": {"method": "The linearised Boltzmann equation was solved at 295 K, at each functional's own 0 K lattice and without spin–orbit coupling, with harmonic phonons and their couplings from density-functional perturbation theory. It leaves out thermal expansion, anharmonicity, defects and all other scattering. The mean free path is ρλ over the resistivity, averaged over three axes.", "doubts": ["Some of these results are doubtful; see the notes after them."], "by_method": {"r²SCAN": {"Hall_coefficient_1e-10_m3_C": 1.1, "resistivity_uohm_cm": 20.1, "mean_free_path_nm": 7.5, "Hall_mobility_cm2_V_s": 5.5, "cell_lengths_A": [6.161, 6.161, 6.161]}, "PBEsol": {"Hall_coefficient_1e-10_m3_C": 1.14, "resistivity_uohm_cm": 20.4, "mean_free_path_nm": 7.36, "Hall_mobility_cm2_V_s": 5.6, "cell_lengths_A": [6.123, 6.123, 6.123]}, "RPBE": {"Hall_coefficient_1e-10_m3_C": 1.31, "resistivity_uohm_cm": 21.9, "mean_free_path_nm": 7.1, "Hall_mobility_cm2_V_s": 6.0, "cell_lengths_A": [6.282, 6.282, 6.282]}}, "the_resistivity's_lab_check": "This method missed its lab check. At room temperature the main method differed from the measured phonon-limited resistivities of 10 compounds by a factor of 1.6 on average (7 too low). Studies of one compound can differ by 70%. It differed from 16 less certain values, most of which include defects' resistance, by a factor of 1.9 on average (15 too low).", "notes_on_the_results": {"doubts": ["In r²SCAN and PBEsol the program warned that its phonons hadn't converged with their meshes."]}}, "Hall_coefficient_at_295_K_for_assumed_scattering_1e-10_m3_C": {"r²SCAN": {"equal_mean_free_paths": 3.45, "equal_relaxation_times": 1.05}, "PBEsol": {"equal_mean_free_paths": 3.38, "equal_relaxation_times": 1.12}, "LAK": {"equal_mean_free_paths": 3.59, "equal_relaxation_times": 0.975}, "HSE06": {"equal_mean_free_paths": 3.81, "equal_relaxation_times": 1.36}, "r²SCAN with spin–orbit coupling": {"equal_mean_free_paths": 3.45, "equal_relaxation_times": 1.06}}, "its_mean_for_equal_paths": {"sign": "All 5 methods with a value have it positive, though they share that assumption.", "range_across_methods_1e-10_m3_C": 0.43, "as_percent_of_their_mean_size": 12.0}, "from_that_mean": {"r²SCAN": {"sign": "as of holes", "Hall_density_1e22_per_cm3": 1.81, "Hall_density_per_atom": 0.265, "Hall_mobility_for_each_nm_of_path_cm2_V_s": 2.28}, "PBEsol": {"sign": "as of holes", "Hall_density_1e22_per_cm3": 1.84, "Hall_density_per_atom": 0.27, "Hall_mobility_for_each_nm_of_path_cm2_V_s": 2.24}, "LAK": {"sign": "as of holes", "Hall_density_1e22_per_cm3": 1.74, "Hall_density_per_atom": 0.254, "Hall_mobility_for_each_nm_of_path_cm2_V_s": 2.33}, "HSE06": {"sign": "as of holes", "Hall_density_1e22_per_cm3": 1.64, "Hall_density_per_atom": 0.239, "Hall_mobility_for_each_nm_of_path_cm2_V_s": 2.29}, "r²SCAN with spin–orbit coupling": {"sign": "as of holes", "Hall_density_1e22_per_cm3": 1.81, "Hall_density_per_atom": 0.265, "Hall_mobility_for_each_nm_of_path_cm2_V_s": 2.28}}, "by_band_in_r²SCAN_for_equal_paths": {"about": "The bands near the Fermi level, upwards in energy, but for those with next to no part. Two that a screw axis sticks together on a face of the zone count as one.", "bands": [{"percent_of_the_conductivity": 55.7, "part_of_the_mean_Hall_coefficient_1e-10_m3_C": 6.76}, {"percent_of_the_conductivity": 44.3, "part_of_the_mean_Hall_coefficient_1e-10_m3_C": -3.31}]}, "magnetoresistance": {"about": "The rise of the resistivity in a field, in % and to no finer than 0.001, for equal paths. It depends only on the field times the path. A mean is over fields and currents along x, y and z. These values have no lab check.", "transverse_mean": {"r²SCAN": {"100 T nm": 0.94, "1000 T nm": 46.0}, "PBEsol": {"100 T nm": 1.0, "1000 T nm": 47.0}, "LAK": {"100 T nm": 0.88, "1000 T nm": 46.0}, "HSE06": {"100 T nm": 1.1, "1000 T nm": 52.0}, "r²SCAN with spin–orbit coupling": {"100 T nm": 0.94, "1000 T nm": 46.0}}, "longitudinal_mean": {"r²SCAN": {"100 T nm": 0.24, "1000 T nm": 5.2}, "PBEsol": {"100 T nm": 0.27, "1000 T nm": 6.2}, "LAK": {"100 T nm": 0.21, "1000 T nm": 4.2}, "HSE06": {"100 T nm": 0.24, "1000 T nm": 4.9}, "r²SCAN with spin–orbit coupling": {"100 T nm": 0.24, "1000 T nm": 5.2}}}, "Fermi_surface": {"r²SCAN": {"rho_lambda_1e-16_ohm_m2": 15.1, "mean_speed_1e5_m_s": 6.14, "ballistic_conductance_1e15_S_m2": {"(001)": 0.473, "(110)": 0.497, "(111)": 0.513}}, "PBEsol": {"rho_lambda_1e-16_ohm_m2": 15.1, "mean_speed_1e5_m_s": 5.8, "ballistic_conductance_1e15_S_m2": {"(001)": 0.476, "(110)": 0.497, "(111)": 0.511}}, "LAK": {"rho_lambda_1e-16_ohm_m2": 15.4, "mean_speed_1e5_m_s": 6.18, "ballistic_conductance_1e15_S_m2": {"(001)": 0.461, "(110)": 0.486, "(111)": 0.504}}, "HSE06": {"rho_lambda_1e-16_ohm_m2": 16.7, "mean_speed_1e5_m_s": 6.96, "ballistic_conductance_1e15_S_m2": {"(001)": 0.429, "(110)": 0.452, "(111)": 0.464}}, "r²SCAN with spin–orbit coupling": {"rho_lambda_1e-16_ohm_m2": 15.1, "mean_speed_1e5_m_s": 6.14, "ballistic_conductance_1e15_S_m2": {"(001)": 0.474, "(110)": 0.497, "(111)": 0.513}}}, "at_0_K": {"Hall_coefficient_1e-10_m3_C": {"r²SCAN": {"equal_mean_free_paths": 3.48, "equal_relaxation_times": 1.09}}, "largest_change_of_a_component_with_finer_meshes_and_sheets_in_r²SCAN": {"equal_mean_free_paths": {"1e-10_m3_C": 0.002, "percent_of_the_largest_component": 0.1}, "equal_relaxation_times": {"1e-10_m3_C": 0.0, "percent_of_the_largest_component": 0.0}}}, "copper_calculated_likewise": {"Hall_coefficient_at_295_K_1e-10_m3_C": {"with_the_phonons'_scattering": {"r²SCAN": -0.399, "PBEsol": -0.389, "RPBE": -0.477}, "equal_mean_free_paths": {"r²SCAN": -0.357, "PBEsol": -0.358, "LAK": -0.35, "HSE06": -0.375}, "equal_relaxation_times": {"r²SCAN": -0.452, "PBEsol": -0.453, "LAK": -0.444, "HSE06": -0.472}}, "transverse_magnetoresistance_at_100_T_nm_percent": {"r²SCAN": 0.027, "PBEsol": 0.027, "LAK": 0.027, "HSE06": 0.028}}, "structure_in_r²SCAN": {"conventional_cell": {"lengths_A": [6.1606, 6.1606, 6.1606], "angles_deg": [90.0, 90.0, 90.0]}, "primitive_vectors_A": [[0.0, 3.0803, 3.0803], [3.0803, 0.0, 3.0803], [3.0803, 3.0803, 0.0]], "fractional_sites": [["Zr", 0.0, 0.0, 0.0], ["Cu", 0.25, 0.25, 0.25], ["Cu", 0.75, 0.75, 0.75], ["Zn", 0.5, 0.5, 0.5]]}, "run_times": ["r²SCAN relaxation of the crystal, with a search for lower electronic states, in our DFT code (4 atoms): 41 s on 32 vCPUs (AMD EPYC 9755).", "r²SCAN Fermi sheets at 295 K, with their orbits in a magnetic field, in our DFT code (4 atoms): 143 s on 16 vCPUs (AMD EPYC).", "r²SCAN Fermi sheets at 0 K, with their orbits in a magnetic field, in our DFT code, 2 runs (4 atoms): 18 to 51 s each on 16 vCPUs (AMD EPYC 9755).", "PBEsol Fermi sheets at 295 K, with their orbits in a magnetic field, in our DFT code (4 atoms): 181 s on 16 vCPUs (Intel Xeon).", "LAK Fermi sheets at 295 K, with their orbits in a magnetic field, in our DFT code (4 atoms): 347 s on 16 vCPUs (Intel Xeon).", "HSE06 Fermi sheets at 295 K, with their orbits in a magnetic field, in our DFT code (4 atoms): 103 s on 16 vCPUs (AMD EPYC 9755).", "r²SCAN with spin–orbit coupling Fermi sheets at 295 K, with their orbits in a magnetic field, in our DFT code (4 atoms): 122 s on 16 vCPUs (AMD EPYC).", "r²SCAN phonons and their Hall coefficient, in our DFT code (4 atoms): 381 s on 32 vCPUs (AMD EPYC).", "PBEsol relaxation of the crystal, with a search for lower electronic states, in our DFT code (4 atoms): 31 s on 32 vCPUs (AMD EPYC 9755).", "PBEsol phonons and their Hall coefficient, in our DFT code (4 atoms): 384 s on 32 vCPUs (AMD EPYC).", "RPBE relaxation of the crystal, with a search for lower electronic states, in our DFT code (4 atoms): 68 s on 32 vCPUs (AMD EPYC).", "RPBE phonons and their Hall coefficient, in our DFT code (4 atoms): 386 s on 32 vCPUs (Intel Xeon)."]}